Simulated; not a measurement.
{"material": "ZrNi₂Si₂ on c-BN(110)", "family": "contacts to nitride semiconductors", "design": {"semiconductor": "c-BN", "face": "(110)", "contact": "ZrNi2Si2"}, "name": "ZrNi₂Si₂ on c-BN(110)", "semiconductor": "c-BN", "semiconductor_face": "(110)", "contact": "ZrNi2Si2", "contact_structure": "relaxed from COD 1530965", "contact_space_group": "I4/mmm", "spin": "none, so any magnetic order is left out", "terminating_element": null, "segregated_element": null, "method": "Periodic cells of alternating semiconductor and contact, each with two interfaces and its own orientation of the contact, which takes the strain. The learned potential PET-MAD chose each cell's endings and arrangement. Our DFT code then relaxed all but the semiconductor's middle in r²SCAN (PAW, 480 eV). A barrier joins r²SCAN's Fermi level to the bulk's HSE06 band edges through the electrostatic potential in that middle, with spin–orbit coupling in the valence edge. It and the interface energy are means of the cell's two interfaces. The interface energy is against the bulk semiconductor and the strained contact, whose strain energy is the learned potential's, at the chemical potentials given, which are in the middle of any range that is left free, and against the pure element for any added atoms. That with no reservoir has each cell at the potentials that favour it least, of those that the two crystals allow. A relaxation has settled once its forces are under 0.12 eV/Å and the next step promises under 0.03 eV, or once they are under 0.35 eV/Å and two steps have gained under 0.03 eV.", "check_against_measurements": {"summary": "This method failed its comparison with measurements on such contacts. Against published electron barriers of 13 contacts on GaN and AlN, it was 1.16 eV off (root mean square), though studies of n-type and p-type layers differ by more than that among themselves. Within one study, the difference between two contacts was 1.00 eV off, which is worse than the 0.42 eV of predicting none. AlGaN₂, BN, most compounds and interface energies are unchecked. That comparison came before the search was made to favour stoichiometric faces, and a rerun of most of its cases was still worse than predicting none. The calculated gaps of GaN and AlN are 3.15 and 5.61 eV, against a measured 3.43 (Liu et al., MRS Proceedings) and 6.02 (Physical Review B 82, 075208, 2010). So these values are this method's, and aren't known to be a real contact's.", "properties": {}}, "notes": ["with one cell, the barrier is that of the arrangement found, and another search could give a different one", "every interface is clean and at 0 K; the search lets the outer 3 to 4 Å of each crystal mix, which for a reactive metal can take up most or all of the contact, as that may be only 11 Å thick", "the search is short and can miss the lowest arrangement, and the barriers have no image lowering or band bending", "the k-mesh is shifted to leave out the zone's centre, so states at a band's very edge aren't sampled; a negative barrier means that the Fermi level lies in the band, and its size is rough", "VASP supplied the band edges' small steps from the k-mesh to the true extrema, and the spin–orbit shift", "in choosing the cells, any more or less N than a stoichiometric face has was priced at whichever end of the semiconductor's range of chemical potentials favours it least"], "electron_barrier_eV": 2.8, "hole_barrier_eV": 2.98, "hse06_band_gap_eV": 5.78, "interface_energy_J_per_m2": 3.25, "interface_energy_with_no_reservoir_J_per_m2": 4.88, "values_are": "means over the cells", "cells_without_a_result": 0, "barrier_standard_error_eV": 0.27, "barrier_standard_error_is": "from the 0.27 eV by which such a contact's cells usually scatter", "chemical_potentials_against_the_elements_eV": {"B": -1.32, "N": -1.32, "Zr": -1.41, "Ni": -0.71, "Si": -0.71}, "cells": [{"contact_face": "(001)", "contact_strains_percent": [2.2, -3.6], "area_angstrom2": 55.4, "formula": "B96N96Ni24Si24Zr16", "electron_barrier_eV": 2.8, "hole_barrier_eV": 2.98, "interface_energy_J_per_m2": 3.25, "k_mesh": [4, 4, 1], "largest_force_eV_per_angstrom": 0.317, "relaxation_settled": true, "thickest_mixed_layer_angstrom": 0.0, "contact_atoms": 64, "contact_atoms_over_3.6_angstrom_from_the_semiconductors": 48, "structure_from_the_learned_potential": {"lattice_angstrom": [[0.0, 7.227, 0.0], [-7.665, 0.0, 0.0], [1.914, 0.017, 37.511]], "species": ["Ni", "Ni", "Ni", "Ni", "Ni", "Ni", "Ni", "Ni", "Si", "Si", "Si", "Si", "Zr", "Zr", "Zr", "Zr", "N", "N", "N", "N", "N", "N", "B", "B", "B", "B", "B", "B", "N", "N", "N", "N", "B", "B", "B", "B", "B", "B", "N", "N", "N", "N", "N", "N", "N", "N", "B", "B", "B", "B", "B", "B", "N", "B", "N", "N", "N", "B", "B", "B", "B", "B", "N", "N", "N", "N", "N", "B", "N", "N", "B", "B", "B", "B", "N", "B", "N", "N", "N", "N", "N", "N", "B", "B", "B", "B", "B", "B", "N", "N", "N", "N", "N", "N", "B", "B", "B", "B", "B", "B", "N", "N", "N", "N", "N", "N", "B", "B", "B", "B", "B", "B", "N", "N", "N", "N", "N", "N", "B", "B", "B", "B", "B", "B", "N", "N", "N", "N", "N", "N", "B", "B", "B", "B", "B", "B", "N", "N", "N", "N", "N", "N", "B", "B", "B", "B", "B", "B", "B", "N", "B", "B", "N", "N", "B", "N", "B", "N", "B", "N", "N", "N", "B", "B", "B", "B", "N", "N", "B", "N", "N", "B", "B", "B", "B", "B", "B", "B", "N", "N", "N", "N", "N", "N", "N", "N", "B", "B", "B", "B", "B", "B", "N", "N", "N", "N", "B", "B", "B", "B", "B", "B", "N", "N", "N", "N", "N", "N", "Zr", "Zr", "Zr", "Zr", "Si", "Si", "Si", "Si", "Ni", "Ni", "Ni", "Ni", "Ni", "Ni", "Ni", "Ni", "Si", "Si", "Si", "Si", "Zr", "Zr", "Zr", "Zr", "Si", "Si", "Si", "Si", "Ni", "Ni", "Ni", "Ni", "Ni", "Ni", "Ni", "Ni", "Si", "Si", "Si", "Si", "Zr", "Zr", "Zr", "Zr", "Si", "Si", "Si", "Si"], "cartesian_positions_angstrom": [[-7.029, 2.982, -13.911], [-7.029, 6.595, -13.912], [-3.208, 6.595, -13.913], [-3.208, 2.982, -13.913], [-5.116, 1.177, -13.889], [-5.116, 4.79, -13.889], [-1.284, 1.18, -13.802], [-1.284, 4.793, -13.802], [-7.025, 4.785, -12.51], [-7.025, 1.173, -12.51], [-3.208, 1.173, -12.51], [-3.208, 4.787, -12.509], [-5.117, 2.972, -11.795], [-5.118, 6.585, -11.796], [-1.286, 6.625, -11.542], [-1.287, 3.012, -11.542], [-5.109, 6.266, -9.583], [-5.102, 2.654, -9.579], [-0.026, 2.65, -9.557], [-2.528, 6.258, -9.558], [-0.023, 6.266, -9.556], [-2.528, 2.644, -9.552], [-1.273, 5.449, -9.418], [-6.408, 5.548, -9.413], [-1.274, 1.832, -9.42], [-3.808, 1.93, -9.411], [-6.406, 1.943, -9.415], [-3.81, 5.549, -9.413], [-6.393, 4.481, -8.342], [-3.824, 0.869, -8.338], [-6.386, 0.879, -8.344], [-3.818, 4.484, -8.344], [-0.011, 3.585, -8.298], [-5.103, 3.623, -8.304], [-5.108, 0.004, -8.306], [-2.537, 3.588, -8.296], [-0.004, -0.017, -8.302], [-2.541, -0.03, -8.3], [-1.273, 4.459, -8.282], [-1.277, 0.845, -8.283], [-5.111, 2.704, -7.036], [-7.661, 2.684, -7.023], [-5.108, 6.312, -7.039], [-2.551, 2.687, -7.021], [-7.664, 6.307, -7.026], [-2.554, 6.298, -7.021], [-6.387, 1.8, -6.993], [-3.828, 1.808, -6.997], [-3.826, 5.411, -6.995], [-6.392, 5.417, -7.001], [-1.275, 1.786, -6.992], [-1.273, 5.398, -6.992], [-6.391, 0.89, -5.753], [-0.002, 3.6, -5.736], [-3.834, 4.51, -5.75], [-3.84, 0.896, -5.758], [-6.394, 4.509, -5.76], [-5.112, 3.616, -5.735], [-2.556, 3.604, -5.733], [-5.112, -0.008, -5.735], [-7.675, -0.007, -5.733], [-2.561, -0.011, -5.734], [-1.288, 0.898, -5.741], [-1.277, 4.504, -5.747], [-0.012, 2.708, -4.47], [-5.126, 2.713, -4.475], [-5.112, 6.323, -4.471], [-3.833, 5.422, -4.459], [-7.667, 6.319, -4.47], [-2.571, 2.707, -4.468], [-3.848, 1.805, -4.462], [-6.399, 1.804, -4.458], [-1.282, 5.413, -4.459], [-6.386, 5.416, -4.462], [-2.558, 6.324, -4.467], [-1.291, 1.804, -4.453], [-1.278, 4.517, -3.194], [-1.278, 0.903, -3.194], [-6.387, 4.517, -3.194], [-6.387, 0.903, -3.194], [-3.832, 4.517, -3.194], [-3.832, 0.903, -3.194], [0.0, 0.0, -3.194], [0.0, 3.613, -3.194], [-5.11, 0.0, -3.194], [-5.11, 3.613, -3.194], [-2.555, 0.0, -3.194], [-2.555, 3.613, -3.194], [0.0, 6.323, -1.916], [0.0, 2.71, -1.916], [-5.11, 6.323, -1.916], [-5.11, 2.71, -1.916], [-2.555, 6.323, -1.916], [-2.555, 2.71, -1.916], [-6.387, 1.807, -1.916], [-6.387, 5.42, -1.916], [-3.832, 1.807, -1.916], [-3.832, 5.42, -1.916], [-1.278, 1.807, -1.916], [-1.278, 5.42, -1.916], [-6.387, 0.903, -0.639], [-6.387, 4.517, -0.639], [-3.832, 0.903, -0.639], [-3.832, 4.517, -0.639], [-1.278, 0.903, -0.639], [-1.278, 4.517, -0.639], [-5.11, 3.613, -0.639], [-5.11, 7.227, -0.639], [-2.555, 3.613, -0.639], [-2.555, 7.227, -0.639], [0.0, 3.613, -0.639], [0.0, 7.227, -0.639], [-5.11, 2.71, 0.639], [-5.11, 6.323, 0.639], [-2.555, 2.71, 0.639], [-2.555, 6.323, 0.639], [-7.665, 2.71, 0.639], [-7.665, 6.323, 0.639], [-3.832, 5.42, 0.639], [-3.832, 1.807, 0.639], [-1.278, 5.42, 0.639], [-1.278, 1.807, 0.639], [-6.387, 5.42, 0.639], [-6.387, 1.807, 0.639], [-3.832, 4.517, 1.916], [-3.832, 0.903, 1.916], [-1.278, 4.517, 1.916], [-1.278, 0.903, 1.916], [-6.387, 4.517, 1.916], [-6.387, 0.903, 1.916], [-2.555, 0.0, 1.916], [-2.555, 3.613, 1.916], [0.0, 0.0, 1.916], [0.0, 3.613, 1.916], [-5.11, 0.0, 1.916], [-5.11, 3.613, 1.916], [-2.555, 6.323, 3.194], [-2.555, 2.71, 3.194], [0.0, 6.323, 3.194], [0.0, 2.71, 3.194], [-5.11, 6.323, 3.194], [-5.11, 2.71, 3.194], [-1.278, 1.807, 3.194], [-1.278, 5.42, 3.194], [-6.387, 1.807, 3.194], [-6.387, 5.42, 3.194], [-3.832, 1.807, 3.194], [-3.832, 5.42, 3.194], [-5.11, -0.003, 4.451], [-3.834, 0.902, 4.469], [-2.556, 3.608, 4.454], [-5.112, 3.612, 4.452], [-6.389, 0.899, 4.464], [-1.278, 0.898, 4.468], [-2.558, -0.003, 4.456], [-6.39, 4.514, 4.467], [0.001, -0.005, 4.459], [-3.832, 4.509, 4.466], [-7.666, 3.615, 4.456], [-1.283, 4.512, 4.47], [-5.111, 6.314, 5.732], [-5.11, 2.698, 5.732], [-3.832, 1.798, 5.732], [-6.382, 5.412, 5.727], [-6.385, 1.794, 5.728], [-3.837, 5.411, 5.726], [-2.557, 2.704, 5.751], [0.0, 2.7, 5.746], [-1.279, 1.801, 5.732], [0.001, 6.308, 5.75], [-2.557, 6.312, 5.749], [-1.278, 5.413, 5.735], [-5.109, -0.02, 6.983], [-5.106, 3.587, 6.988], [-2.555, 3.607, 6.999], [0.007, 3.61, 6.992], [-2.556, -0.008, 6.996], [-7.66, -0.01, 6.992], [-6.384, 4.499, 7.015], [-3.828, 0.886, 7.02], [-6.392, 0.887, 7.023], [-3.829, 4.497, 7.017], [-1.275, 0.892, 7.031], [-1.276, 4.506, 7.036], [-5.11, 6.269, 8.275], [-5.112, 2.652, 8.285], [-6.377, 1.786, 8.3], [-6.374, 5.4, 8.295], [-3.844, 1.786, 8.298], [-3.845, 5.4, 8.294], [-1.276, 1.811, 8.3], [-1.278, 5.424, 8.305], [-2.561, 6.295, 8.348], [-2.56, 2.68, 8.347], [-7.66, 2.681, 8.34], [-7.66, 6.293, 8.342], [-5.108, 0.036, 9.414], [-5.112, 3.65, 9.417], [-7.641, 0.131, 9.414], [-2.578, 3.744, 9.418], [-2.575, 0.134, 9.418], [-7.648, 3.743, 9.414], [-6.363, 0.847, 9.552], [-3.856, 4.461, 9.549], [-6.37, 4.458, 9.548], [-3.854, 0.849, 9.555], [-1.274, 0.852, 9.577], [-1.28, 4.463, 9.58], [-5.121, 4.835, 11.534], [-5.12, 1.222, 11.536], [-1.289, 1.182, 11.788], [-1.29, 4.795, 11.788], [-7.045, 2.996, 12.501], [-7.045, 6.61, 12.501], [-3.195, 6.608, 12.506], [-3.194, 2.995, 12.506], [-5.12, 3.005, 13.794], [-5.12, 6.618, 13.794], [-1.286, 6.614, 13.884], [-1.286, 3.001, 13.884], [-7.042, 1.192, 13.904], [-7.042, 4.805, 13.904], [-3.2, 4.804, 13.906], [-3.199, 1.19, 13.906], [-5.121, 1.196, 15.145], [-1.288, 1.194, 15.18], [-5.121, 4.81, 15.145], [-1.288, 4.808, 15.18], [-7.033, 6.614, 16.306], [-3.209, 6.614, 16.305], [-7.033, 3.0, 16.306], [-3.209, 3.0, 16.305], [-5.123, 1.191, 17.473], [-1.287, 1.191, 17.49], [-5.123, 4.805, 17.473], [-1.287, 4.804, 17.49], [-7.034, 1.193, 18.71], [-3.208, 1.193, 18.703], [-7.034, 4.806, 18.71], [-3.208, 4.806, 18.703], [-5.124, 6.612, 18.797], [-1.285, 6.612, 18.803], [-5.124, 2.999, 18.797], [-1.285, 2.999, 18.803], [-7.036, 6.612, 20.033], [-3.206, 6.613, 20.015], [-7.036, 2.999, 20.033], [-3.206, 2.999, 20.015], [-1.286, 4.807, 21.196], [-5.125, 4.808, 21.195], [-1.286, 1.194, 21.196], [-5.125, 1.194, 21.195], [-7.038, 6.615, 22.36], [-3.206, 6.613, 22.325], [-7.038, 3.002, 22.36], [-3.206, 3.0, 22.325]]}, "structure_relaxed_in_r2scan": {"lattice_angstrom": [[0.0, 7.227, 0.0], [-7.665, 0.0, 0.0], [1.871, -0.024, 37.374]], "species": ["Ni", "Ni", "Ni", "Ni", "Ni", "Ni", "Ni", "Ni", "Si", "Si", "Si", "Si", "Zr", "Zr", "Zr", "Zr", "N", "N", "N", "N", "N", "N", "B", "B", "B", "B", "B", "B", "N", "N", "N", "N", "B", "B", "B", "B", "B", "B", "N", "N", "N", "N", "N", "N", "N", "N", "B", "B", "B", "B", "B", "B", "N", "B", "N", "N", "N", "B", "B", "B", "B", "B", "N", "N", "N", "N", "N", "B", "N", "N", "B", "B", "B", "B", "N", "B", "N", "N", "N", "N", "N", "N", "B", "B", "B", "B", "B", "B", "N", "N", "N", "N", "N", "N", "B", "B", "B", "B", "B", "B", "N", "N", "N", "N", "N", "N", "B", "B", "B", "B", "B", "B", "N", "N", "N", "N", "N", "N", "B", "B", "B", "B", "B", "B", "N", "N", "N", "N", "N", "N", "B", "B", "B", "B", "B", "B", "N", "N", "N", "N", "N", "N", "B", "B", "B", "B", "B", "B", "B", "N", "B", "B", "N", "N", "B", "N", "B", "N", "B", "N", "N", "N", "B", "B", "B", "B", "N", "N", "B", "N", "N", "B", "B", "B", "B", "B", "B", "B", "N", "N", "N", "N", "N", "N", "N", "N", "B", "B", "B", "B", "B", "B", "N", "N", "N", "N", "B", "B", "B", "B", "B", "B", "N", "N", "N", "N", "N", "N", "Zr", "Zr", "Zr", "Zr", "Si", "Si", "Si", "Si", "Ni", "Ni", "Ni", "Ni", "Ni", "Ni", "Ni", "Ni", "Si", "Si", "Si", "Si", "Zr", "Zr", "Zr", "Zr", "Si", "Si", "Si", "Si", "Ni", "Ni", "Ni", "Ni", "Ni", "Ni", "Ni", "Ni", "Si", "Si", "Si", "Si", "Zr", "Zr", "Zr", "Zr", "Si", "Si", "Si", "Si"], "cartesian_positions_angstrom": [[-7.013, 3.116, -13.818], [-7.013, 6.73, -13.818], [-3.173, 6.731, -13.83], [-3.173, 3.118, -13.831], [-5.098, 1.32, -13.829], [-5.098, 4.933, -13.829], [-1.256, 1.312, -13.78], [-1.255, 4.926, -13.779], [-6.998, 4.922, -12.414], [-6.998, 1.308, -12.414], [-3.187, 1.309, -12.428], [-3.187, 4.923, -12.428], [-5.092, 3.11, -11.701], [-5.092, 6.724, -11.701], [-1.272, 6.762, -11.496], [-1.273, 3.149, -11.497], [-5.109, 6.301, -9.537], [-5.11, 2.688, -9.535], [-0.024, 2.673, -9.544], [-2.532, 6.289, -9.543], [-0.024, 6.286, -9.54], [-2.53, 2.675, -9.543], [-1.278, 5.421, -9.502], [-6.411, 5.555, -9.447], [-1.277, 1.807, -9.503], [-3.807, 1.944, -9.444], [-6.412, 1.941, -9.448], [-3.807, 5.556, -9.444], [-6.39, 4.509, -8.333], [-3.83, 0.897, -8.334], [-6.389, 0.898, -8.332], [-3.828, 4.511, -8.333], [-0.01, 3.601, -8.323], [-5.108, 3.643, -8.313], [-5.11, 0.029, -8.314], [-2.543, 3.604, -8.322], [-0.01, -0.01, -8.32], [-2.543, -0.01, -8.32], [-1.275, 4.476, -8.295], [-1.277, 0.865, -8.293], [-5.107, 2.716, -7.025], [-7.661, 2.702, -7.016], [-5.108, 6.33, -7.026], [-2.559, 2.704, -7.016], [-7.658, 6.314, -7.014], [-2.558, 6.314, -7.016], [-6.387, 1.815, -7.016], [-3.829, 1.811, -7.015], [-3.831, 5.426, -7.015], [-6.384, 5.425, -7.015], [-1.278, 1.799, -7.016], [-1.276, 5.411, -7.018], [-6.388, 0.901, -5.75], [0.0, 3.606, -5.749], [-3.831, 4.516, -5.747], [-3.833, 0.897, -5.75], [-6.388, 4.514, -5.746], [-5.109, 3.613, -5.747], [-2.555, 3.607, -5.748], [-5.112, -0.003, -5.746], [-7.666, -0.006, -5.748], [-2.554, -0.007, -5.749], [-1.278, 0.895, -5.741], [-1.276, 4.507, -5.743], [0.002, 2.711, -4.467], [-5.109, 2.71, -4.467], [-5.11, 6.323, -4.465], [-3.832, 5.422, -4.469], [-7.667, 6.323, -4.468], [-2.556, 2.711, -4.467], [-3.832, 1.806, -4.472], [-6.388, 1.807, -4.47], [-1.28, 5.419, -4.471], [-6.389, 5.422, -4.469], [-2.557, 6.325, -4.467], [-1.277, 1.807, -4.47], [-1.278, 4.517, -3.194], [-1.278, 0.903, -3.194], [-6.387, 4.517, -3.194], [-6.387, 0.903, -3.194], [-3.832, 4.517, -3.194], [-3.832, 0.903, -3.194], [0.0, 0.0, -3.194], [0.0, 3.613, -3.194], [-5.11, 0.0, -3.194], [-5.11, 3.613, -3.194], [-2.555, 0.0, -3.194], [-2.555, 3.613, -3.194], [0.0, 6.323, -1.916], [0.0, 2.71, -1.916], [-5.11, 6.323, -1.916], [-5.11, 2.71, -1.916], [-2.555, 6.323, -1.916], [-2.555, 2.71, -1.916], [-6.387, 1.807, -1.916], [-6.387, 5.42, -1.916], [-3.832, 1.807, -1.916], [-3.832, 5.42, -1.916], [-1.278, 1.807, -1.916], [-1.278, 5.42, -1.916], [-6.387, 0.903, -0.639], [-6.387, 4.517, -0.639], [-3.832, 0.903, -0.639], [-3.832, 4.517, -0.639], [-1.278, 0.903, -0.639], [-1.278, 4.517, -0.639], [-5.11, 3.613, -0.639], [-5.11, 7.227, -0.639], [-2.555, 3.613, -0.639], [-2.555, 7.227, -0.639], [0.0, 3.613, -0.639], [0.0, 7.227, -0.639], [-5.11, 2.71, 0.639], [-5.11, 6.323, 0.639], [-2.555, 2.71, 0.639], [-2.555, 6.323, 0.639], [-7.665, 2.71, 0.639], [-7.665, 6.323, 0.639], [-3.832, 5.42, 0.639], [-3.832, 1.807, 0.639], [-1.278, 5.42, 0.639], [-1.278, 1.807, 0.639], [-6.387, 5.42, 0.639], [-6.387, 1.807, 0.639], [-3.832, 4.517, 1.916], [-3.832, 0.903, 1.916], [-1.278, 4.517, 1.916], [-1.278, 0.903, 1.916], [-6.387, 4.517, 1.916], [-6.387, 0.903, 1.916], [-2.555, 0.0, 1.916], [-2.555, 3.613, 1.916], [0.0, 0.0, 1.916], [0.0, 3.613, 1.916], [-5.11, 0.0, 1.916], [-5.11, 3.613, 1.916], [-2.555, 6.323, 3.194], [-2.555, 2.71, 3.194], [0.0, 6.323, 3.194], [0.0, 2.71, 3.194], [-5.11, 6.323, 3.194], [-5.11, 2.71, 3.194], [-1.278, 1.807, 3.194], [-1.278, 5.42, 3.194], [-6.387, 1.807, 3.194], [-6.387, 5.42, 3.194], [-3.832, 1.807, 3.194], [-3.832, 5.42, 3.194], [-5.11, 0.002, 4.468], [-3.834, 0.909, 4.47], [-2.553, 3.616, 4.467], [-5.111, 3.613, 4.47], [-6.387, 0.908, 4.47], [-1.277, 0.899, 4.466], [-2.56, 0.002, 4.469], [-6.389, 4.517, 4.468], [0.005, 0.0, 4.47], [-3.831, 4.516, 4.467], [-7.667, 3.617, 4.468], [-1.278, 4.522, 4.468], [-5.111, 6.323, 5.745], [-5.111, 2.705, 5.744], [-3.832, 1.806, 5.749], [-6.386, 5.418, 5.746], [-6.388, 1.805, 5.75], [-3.835, 5.418, 5.744], [-2.556, 2.715, 5.75], [0.002, 2.716, 5.751], [-1.277, 1.813, 5.74], [0.0, 6.323, 5.752], [-2.555, 6.323, 5.75], [-1.277, 5.422, 5.747], [-5.109, -0.002, 7.022], [-5.11, 3.599, 7.027], [-2.556, 3.625, 7.018], [0.002, 3.625, 7.021], [-2.554, 0.007, 7.018], [-7.665, 0.005, 7.021], [-6.386, 4.513, 7.014], [-3.825, 0.9, 7.015], [-6.394, 0.899, 7.016], [-3.833, 4.512, 7.013], [-1.276, 0.915, 7.019], [-1.277, 4.529, 7.026], [-5.109, 6.279, 8.291], [-5.108, 2.662, 8.301], [-6.375, 1.79, 8.327], [-6.376, 5.406, 8.327], [-3.843, 1.788, 8.33], [-3.842, 5.405, 8.326], [-1.276, 1.832, 8.316], [-1.276, 5.443, 8.322], [-2.555, 6.312, 8.333], [-2.559, 2.698, 8.329], [-7.66, 2.699, 8.333], [-7.663, 6.313, 8.338], [-5.109, -0.01, 9.506], [-5.108, 3.606, 9.508], [-7.637, 0.129, 9.451], [-2.578, 3.738, 9.444], [-2.58, 0.128, 9.446], [-7.642, 3.74, 9.45], [-6.36, 0.859, 9.546], [-3.852, 4.471, 9.546], [-6.365, 4.469, 9.545], [-3.856, 0.856, 9.549], [-1.277, 0.871, 9.539], [-1.278, 4.485, 9.543], [-5.114, 4.944, 11.502], [-5.114, 1.332, 11.503], [-1.294, 1.292, 11.708], [-1.294, 4.906, 11.709], [-7.052, 3.104, 12.424], [-7.052, 6.717, 12.424], [-3.199, 6.718, 12.436], [-3.199, 3.105, 12.437], [-5.13, 3.104, 13.789], [-5.13, 6.717, 13.789], [-1.288, 6.724, 13.838], [-1.288, 3.111, 13.839], [-7.037, 1.297, 13.828], [-7.037, 4.911, 13.829], [-3.212, 4.912, 13.84], [-3.212, 1.298, 13.84], [-5.125, 1.297, 15.084], [-1.291, 1.302, 15.1], [-5.125, 4.911, 15.084], [-1.291, 4.915, 15.1], [-7.055, 6.716, 16.25], [-3.198, 6.717, 16.265], [-7.055, 3.103, 16.249], [-3.198, 3.103, 16.264], [-5.134, 1.298, 17.409], [-1.295, 1.297, 17.421], [-5.134, 4.911, 17.409], [-1.295, 4.91, 17.421], [-7.042, 1.296, 18.654], [-3.219, 1.295, 18.651], [-7.042, 4.909, 18.654], [-3.219, 4.908, 18.651], [-5.136, 6.717, 18.73], [-1.294, 6.716, 18.734], [-5.136, 3.104, 18.73], [-1.294, 3.103, 18.734], [-7.044, 6.716, 19.975], [-3.218, 6.714, 19.962], [-7.044, 3.103, 19.975], [-3.218, 3.101, 19.962], [-1.316, 4.906, 21.121], [-5.124, 4.905, 21.136], [-1.316, 1.292, 21.121], [-5.124, 1.292, 21.135], [-7.054, 6.709, 22.3], [-3.223, 6.714, 22.283], [-7.054, 3.096, 22.3], [-3.223, 3.101, 22.283]]}}], "notes_on_the_results": {"notes": ["the search could add or remove atoms at the chemical potentials given, as if from a reservoir, and the interface energy includes what that gained; had the two crystals been their only source, with pure elements left over, the same cells would give 4.88 J/m², or less if those elements reacted in turn"]}, "run_times": ["structure search with the learned potential PET-MAD, 6 runs (228 to 256 atoms): 1,062 to 1,733 s each on 16 vCPUs (AMD EPYC, Intel Xeon).", "r²SCAN relaxation in our DFT code (256 atoms): 471 s on 16 vCPUs (AMD EPYC).", "r²SCAN single point in our DFT code (256 atoms): 2,389 s on 16 vCPUs (AMD EPYC)."]}